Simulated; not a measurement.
{"formula": "Zr4IrCu3", "space_group": "R-3m", "property": "optical response and colour of a metal", "method": {"name": "r²SCAN", "program": "dft", "known_error": "In our tests on 21 metals, its reflectance near 633 nm missed the measured one by 4 percentage points in the median, but by 19 to 28 in copper, TiN and AuAl₂, and in an earlier test by 38 in VN."}, "notes": ["The spectrum is that of independent particles, without local fields or spin–orbit coupling. The free electrons' damping isn't calculated, but taken as 0.1 eV. The transitions between bands are smeared by 0.1 eV, and their lifetimes, which would smooth peaks and dips, are left out.", "A reflectance is a flat surface's at normal incidence, and the colour is that of its mirror reflection in daylight. They and ε are means over polarisations. The film is free-standing and has that mean ε, and the sunlight is AM1.5G. The sphere is far smaller than the wavelength, and a value for a range is a mean over photon energy. The dip is the lowest clear local minimum from 390 to 750 nm, and its place is only rough.", "r²SCAN puts the filled d bands of Cu too high, so any transitions from them begin too low, in a true metal by some tenths of an eV.", "The lowest plasmon is taken as the first energy at which ε₁ rises through zero with an ε₂ under 2, or under 5 if that zero is sharp. The strongest peak of energy loss can lie far higher. Over 8 eV ε₁ often grazes zero, so the plasmon can be many eV wide, and another zero could have counted. Its energy hasn't been tested against measurement."], "structure": {"cell": {"a": 4.609, "c": 22.774}, "sites": [["Zr", "6c", 0, 0, 0.1235], ["Zr", "6c", 0, 0, 0.3741], ["Ir", "3a", 0, 0, 0], ["Cu", "3b", 0, 0, 0.5], ["Cu", "6c", 0, 0, 0.2433]], "relaxed_in": "r²SCAN", "starting_structure": "a calculated one from the Alexandria database"}, "values": {"unscreened_plasma_energy_of_free_electrons_eV": 3.32, "least_unscreened_plasma_energy_over_polarisations_eV": 3.08, "polarisation_of_plasmon_and_onset": "across c", "lowest_plasmon_eV": 13.9, "interband_onset_eV": null, "reflectance_percent": {"450 nm": 42, "550 nm": 50, "633 nm": 60, "650 nm": 61}, "permittivity_at_633_nm": {"ε1": -6.7, "ε2": 14}, "dip_in_reflectance": {"wavelength_nm": 400, "reflectance_percent": 35}, "interband_ε2": {"0.5 eV": 78, "0.75 eV": 63, "1 eV": 47, "1.25 eV": 34, "1.5 eV": 27, "2 eV": 14, "3 eV": 8.4, "5 eV": 11}, "plasmonic_quality_−ε1/ε2_at_633_nm": 0.47, "colour_CIELAB": {"L*": 77, "a*": 3, "b*": 10, "C*": 10}, "sunlight_absorbed_by_an_opaque_piece_percent": 40, "daylight_through_a_10_nm_film_percent": 34, "width_of_hyperbolic_range_eV": 0.0, "absorption_of_a_small_sphere_in_water_um2_per_um3": {"400 to 700 nm": 21, "700 to 1350 nm": 4.6}, "mean_interband_ε2_from_800_to_2500_nm": 48}, "ground_state": {"method": "r²SCAN", "program": "dft", "energy_above_hull_meV_per_atom": 45, "magnetic_order": "none"}, "notes_on_the_results": {"notes": ["The free electrons' plasma energy is 3.32 eV (3.4 across c and 3.1 along c). The plasmon is given for light polarised across c, where the crystal conducts best. That polarisation's ε₁ first rises through zero at 2.64 eV, but with an ε₂ of 10 that is too damped to count as a plasmon. The lowest zero that is sharp, or has little loss, is the plasmon at 13.90 eV.", "Up to 8 eV, the mean ε₂ of the transitions between bands has a local peak of 14 at 4.3 eV. For light polarised across c, the ε₂ of the transitions between bands is already over 1 at 0.3 eV, the lowest energy that is looked at, so no onset is given. A clear window, in which it stays under 1 just above the plasmon, is looked for only where the plasmon lies under 5 eV.", "At 633 nm, depending on the polarisation, it reflects 61% across c and 58% along c, a contrast of 3 points.", "Between 0.5 and 5 eV, a small sphere of it in water absorbs with its most prominent peak at 2.92 eV, where its cross-section for each volume is 28 μm² per μm³ and ε is 0.28 + 9.1i for the polarisation that absorbs most. By 5 eV that cross-section has risen further, to 44. The sphere's plasmon needs ε₁ near −3.5 and a small ε₂.", "From 2.65 eV to 2.85 eV, ε₁ is negative for one polarisation and positive for another, and that is the widest of several such stretches. But to count as hyperbolic it has to be larger in size than ε₂ in both, and no such range is 0.05 eV wide. Within that stretch it comes nearest at 2.78 eV, where ε is 0.36 + 9.7i across c and −0.35 + 10i along c."]}, "run_times": {"this_property": ["r²SCAN single point with independent-particle optics (8 atoms, 500 k-points, 129 bands, k·p interpolation between the k-points): 83 s on 4 vCPUs (AMD EPYC)."]}}